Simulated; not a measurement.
{"formula": "NaSc(SeO3)2", "space_group": "Pnma", "property": "relaxed structure and ground state", "method": {"name": "LDA", "program": "dft", "in_general": "The crystal is relaxed with density functional theory in a plane-wave PAW code, using LDA, the local density approximation, with spin. DFT starts from a learned potential's guess (PET-MAD or PET-OMat) where that lies near the starting structure, and from the starting structure too where the guess goes far. A few collinear magnetic orders are tried wherever a moment survives, and the relaxation keeps the starting symmetry unless such an order lowers it. All this is at 0 K, for perfectly ordered crystals, without zero-point energy, spin–orbit coupling, a Hubbard U or long-range dispersion forces.", "caveats": ["Its PAW files were made for PBE, and in tests two programs' LDA formation energies typically differed by 0.01 eV per atom, and by 0.02 in oxides."]}, "structure": {"cell": {"a": 12.431, "b": 5.449, "c": 7.969}, "sites": [["Na", "4c", 0.108, 0.25, 0.0093], ["Sc", "4c", 0.4041, 0.25, 0.2054], ["Se", "4c", 0.2056, 0.25, 0.4985], ["Se", "4c", 0.424, 0.25, 0.7809], ["O", "4c", 0.3379, 0.25, 0.444], ["O", "4c", 0.4776, 0.25, 0.9767], ["O", "8d", 0.0078, 0.5113, 0.1926], ["O", "8d", 0.209, 0.0063, 0.6314]], "relaxed_in": "LDA", "starting_structure": "a measured one from the Crystallography Open Database", "before_relaxation": {"space_group": "Pnma", "cell": {"a": 12.807, "b": 5.465, "c": 8.141}, "sites": [["Na", "4c", 0.1139, 0.25, 0.0119], ["Sc", "4c", 0.4001, 0.25, 0.1999], ["Se", "4c", 0.2076, 0.25, 0.4948], ["Se", "4c", 0.4312, 0.25, 0.7818], ["O", "4c", 0.3338, 0.25, 0.4359], ["O", "4c", 0.4751, 0.25, 0.9762], ["O", "8d", 0.0029, 0.5123, 0.1993], ["O", "8d", 0.2102, 0.0089, 0.6233]]}}, "values": {"volume_Å3_per_atom": 13.49, "density_g_per_cm3": 3.96, "formation_energy_eV_per_atom": -1.99, "band_gap_eV": 3.71, "least_direct_gap_eV": 3.76, "magnetic_order": "none"}, "measured": ["Measured at 298 K: a = 12.807 Å, b = 5.465 Å and c = 8.141 Å (Song and Ok, Inorganic Chemistry, 2015; COD 4342919). The relaxed volume is 5.3% smaller. In the measured cell, the relaxed fractional coordinates put every atom within 0.10 Å of its measured place."], "notes_on_the_results": {"notes": ["Relaxed NaSc(SeO₃)₂: space group Pnma, 40 atoms in the primitive cell, 13.49 Å³ per atom, 3.96 g/cm³", "Neighbours: Na has 8 O (4 at 2.39 to 2.52 and 4 at 2.84 to 2.85 Å) [1 more O at 3.38 Å]. Sc has 6 O (1 at 2.04, 3 at 2.07 and 2 at 2.09 Å) [ScO₆ octahedron, angles 84 to 94°]. Se1 and Se2 have 3 O at 1.70 Å [SeO₃ trigonal pyramid]. O1 has 1 Se at 1.70 Å, 1 Sc at 2.07 Å (Se–O–Sc 128°) and 2 Na at 2.85 Å. O2 has 1 Se at 1.70 Å and 1 Sc at 2.04 Å (Se–O–Sc 130°). O3 has 1 Se at 1.70 Å, 1 Sc at 2.09 Å (Se–O–Sc 132°) and 2 Na at 2.39 and 2.52 Å. O4 has 1 Se at 1.70 Å, 1 Sc at 2.07 Å (Se–O–Sc 134°) and 1 Na at 2.84 Å. The shortest Na–Sc distance is 3.40 Å and Na–Na 3.83 Å.", "Formation energy: −1.990 eV per atom, from bcc Na (space group Im-3m), hcp Sc (space group P6_3/mmc), trigonal Se (space group P3_121) and O₂ molecules.", "Magnetism: no moments survive from a start with parallel spins.", "Band gap (LDA): 3.71 eV, indirect, from Γ to a point near k = (0, 0, 0.4). The least direct gap is 3.76 eV, at a point near k = (0, 0.11, 0). Here k is in the reciprocal axes of the conventional cell."]}, "run_times": {"this_calculation": ["The learned potential PET-MAD, first guess at the structure, which DFT may not use (40 atoms): 17 s on 4 vCPUs (AMD EPYC).", "LDA single point (40 atoms, 24 k-points, spin-polarised): 30 s on 4 vCPUs (AMD EPYC).", "LDA single point (40 atoms, 105 k-points): 9 s on 16 vCPUs (AMD EPYC).", "LDA relaxation (40 atoms, 24 k-points, 7 steps): 15 s on 16 vCPUs (AMD EPYC).", "LDA single point with band energies, 2 runs (40 atoms, 24 k-points): 9 s (bands at 28 k-points) and 15 s (bands at 59 k-points) on 16 vCPUs (AMD EPYC).", "Together these used 16 vCPU-minutes."]}}